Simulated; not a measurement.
{"formula": "YCuZnAs2", "space_group": "P3m1", "property": "electric field gradients and quadrupole couplings", "method": {"name": "r²SCAN", "program": "dft", "known_error": "In our tests on 74 crystals, 83 quadrupole couplings of various elements lay typically 10% from the measured ones, and within 25% four times in five, though small ones can be far off."}, "notes": ["The gradients are for atoms at rest. Vzz is the tensor's principal value of largest size. A coupling is the size of eQVzz/h, for the isotope's tabulated quadrupole moment Q (Stone, IAEA, INDC(NDS)-0833, 2021). A site's number counts its element's sites in the structure's order."], "caution": "The crystal's structure or ground state is in some doubt; see the notes after the results.", "structure": {"cell": {"a": 4.092, "c": 6.717}, "sites": [["Y", "1a", 0, 0, 0], ["Cu", "1b", "1/3", "2/3", 0.3427], ["Zn", "1c", "2/3", "1/3", 0.6059], ["As", "1b", "1/3", "2/3", 0.731], ["As", "1c", "2/3", "1/3", 0.2377]], "relaxed_in": "r²SCAN", "starting_structure": "a calculated one from the Materials Project"}, "values": {"sites": {"Y": {"Vzz_1e21_V_per_m2": 0.58, "asymmetry": 0.0}, "Cu": {"Vzz_1e21_V_per_m2": 1.77, "asymmetry": 0.0, "Vzz_axis": "along c (towards a neighbouring As)", "isotope": "63Cu", "quadrupole_coupling_size_MHz": 9.44, "highest_NQR_line_MHz": 4.72}, "Zn": {"Vzz_1e21_V_per_m2": -0.76, "asymmetry": 0.0, "isotope": "67Zn", "quadrupole_coupling_size_MHz": 2.25, "highest_NQR_line_MHz": 0.674}, "As1": {"Vzz_1e21_V_per_m2": -1.84, "asymmetry": 0.0, "isotope": "75As", "quadrupole_coupling_size_MHz": 13.8, "highest_NQR_line_MHz": 6.92}, "As2": {"Vzz_1e21_V_per_m2": 2.21, "asymmetry": 0.0, "isotope": "75As", "quadrupole_coupling_size_MHz": 16.6, "highest_NQR_line_MHz": 8.3}}}, "ground_state": {"method": "r²SCAN", "program": "dft", "energy_above_hull_meV_per_atom": 9, "magnetic_order": "none"}, "notes_on_the_results": {"notes": ["By Löwdin's projections, Cu's d orbitals hold 9.79 electrons, and dxy + dx²−y² − (dxz + dyz)/2 − dz² is 0.00, with z along the axis of Vzz. These counts move charge from anions to cations, so they compare only between sites with like neighbours, and to about 0.03 electron. A positive imbalance makes Vzz more positive, but uneven p orbitals, which aren't counted, often outweigh it.", "The remaining notes are on the crystal's structure and ground state.", "In r²SCAN, a gap as narrow as this crystal's is often half the real one, or less."]}, "run_times": {"this_property": ["r²SCAN single point with electric field gradients (5 atoms, 450 k-points): 14 s on 4 vCPUs (AMD EPYC).", "r²SCAN single point (5 atoms, 450 k-points): 16 s on 4 vCPUs (AMD EPYC).", "Together these used 2.0 vCPU-minutes."]}}